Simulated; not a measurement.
{"formula": "Y3ScIn2", "space_group": "Cmmm", "property": "Bader charges", "method": {"name": "r²SCAN, with Bader's analysis of the density", "program": "our DFT code", "known_error": "In our tests on over 100 crystals, our DFT code's and VASP's mean charges of an element differed by 0.01 e in the median, and by about 0.3 e at most, in perchlorates, where our DFT code's match a calculation with all the electrons."}, "notes": ["Sites are numbered by element in the order of the structure's list, and are given only where an element's atoms differ by 0.05 e or more.", "A Bader charge is not an oxidation state: in a salt it's usually smaller, and in an alloy it also counts how the atoms share the space.", "Our own script averages the atoms' charges, and gives any maximum of the density on a bond between two like atoms of a non-metal or metalloid to those atoms.", "Electrons between the atoms, as in an electride, count as an atom's unless the density has a maximum there."], "caution": "The crystal's structure or ground state is in some doubt; see the notes after the results.", "values": {"mean_charges_e": {"Y": 1.24, "Sc": 0.5, "In": -2.1}, "charges_of_unlike_sites_e": {"Y1": 1.15, "Y2": 1.28}, "mean_basin_volumes_Å3": {"Y": 20.1, "Sc": 21.3, "In": 40.9}}, "structure": {"cell": {"a": 4.893, "b": 15.467, "c": 4.321}, "sites": [["Y", "2a", 0, 0, 0], ["Y", "4i", 0, 0.3269, 0], ["Sc", "2c", 0.5, 0, 0.5], ["In", "4j", 0, 0.1496, 0.5]], "relaxed_in": "r²SCAN", "starting_structure": "a calculated one from the Alexandria database"}, "ground_state": {"method": "r²SCAN", "program": "our DFT code", "energy_above_hull_meV_per_atom": 72, "magnetic_order": "antiferromagnetic"}, "notes_on_the_results": {"notes": ["The remaining notes are on the crystal's structure and ground state.", "DFT often gives a metal weak moments that the real one lacks, so this one's may not be real."]}, "run_times": {"this_property": ["Our DFT code, r²SCAN single point with Bader charges (12 atoms, 320 k-points, spin-polarised): 64 s on 16 vCPUs (AMD EPYC)."]}}